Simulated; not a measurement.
{"formula": "YSc2HfRh4", "space_group": "R-3m", "property": "Bader charges", "method": {"name": "r²SCAN, with Bader's analysis of the density", "program": "our DFT code", "known_error": "In our tests on over 100 crystals, our DFT code's and VASP's mean charges of an element differed by 0.01 e in the median, and by about 0.3 e at most, in perchlorates, where our DFT code's match a calculation with all the electrons."}, "notes": ["Sites are numbered by element in the order of the structure's list, and are given only where an element's atoms differ by 0.05 e or more.", "A Bader charge is not an oxidation state: in a salt it's usually smaller, and in an alloy it also counts how the atoms share the space.", "Our own script averages the atoms' charges, and gives any maximum of the density on a bond between two like atoms of a non-metal or metalloid to those atoms.", "Electrons between the atoms, as in an electride, count as an atom's unless the density has a maximum there.", "The values leave out spin–orbit coupling."], "values": {"mean_charges_e": {"Y": 1.61, "Sc": 1.58, "Hf": 1.64, "Rh": -1.6}, "charges_of_unlike_sites_e": {"Rh1": -1.53, "Rh2": -1.68}, "mean_basin_volumes_Å3": {"Y": 13.9, "Sc": 10.4, "Hf": 13.3, "Rh": 23.3}}, "structure": {"cell": {"a": 4.621, "c": 22.885}, "sites": [["Y", "3a", 0, 0, 0], ["Sc", "6c", 0, 0, 0.2486], ["Hf", "3b", 0, 0, 0.5], ["Rh", "6c", 0, 0, 0.1294], ["Rh", "6c", 0, 0, 0.3811]], "relaxed_in": "r²SCAN", "starting_structure": "a calculated one from the Alexandria database"}, "ground_state": {"method": "r²SCAN", "program": "our DFT code", "energy_above_hull_meV_per_atom": 19, "magnetic_order": "none"}, "run_times": {"this_property": ["Our DFT code, r²SCAN single point with Bader charges (8 atoms, 784 k-points): 26 s on 4 vCPUs (AMD EPYC)."]}}